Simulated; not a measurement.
{"formula": "Rh3PdSb2", "space_group": "Pmc2_1", "property": "optical response and colour of a metal", "method": {"name": "r²SCAN", "program": "dft", "known_error": "In our tests on 21 metals, its reflectance near 633 nm missed the measured one by 4 percentage points in the median, but by 19 to 28 in copper, TiN and AuAl₂, and in an earlier test by 38 in VN."}, "notes": ["The spectrum is that of independent particles, without local fields or spin–orbit coupling. The free electrons' damping isn't calculated, but taken as 0.1 eV. The transitions between bands are smeared by 0.1 eV, and their lifetimes, which would smooth peaks and dips, are left out.", "A reflectance is a flat surface's at normal incidence, and the colour is that of its mirror reflection in daylight. They and ε are means over polarisations. The film is free-standing and has that mean ε, and the sunlight is AM1.5G. The sphere is far smaller than the wavelength, and a value for a range is a mean over photon energy.", "The lowest plasmon is taken as the first energy at which ε₁ rises through zero with an ε₂ under 2, or under 5 if that zero is sharp. The strongest peak of energy loss can lie far higher. Over 8 eV ε₁ often grazes zero, so the plasmon can be many eV wide, and another zero could have counted. Its energy hasn't been tested against measurement."], "values": {"unscreened_plasma_energy_of_free_electrons_eV": 2.7, "least_unscreened_plasma_energy_over_polarisations_eV": 2.07, "polarisation_of_plasmon_and_onset": "along a", "lowest_plasmon_eV": 20.87, "interband_onset_eV": null, "reflectance_percent": {"450 nm": 48, "550 nm": 52, "633 nm": 55, "650 nm": 56}, "permittivity_at_633_nm": {"ε1": -0.63, "ε2": 21}, "interband_ε2": {"0.5 eV": 42, "0.75 eV": 42, "1 eV": 39, "1.25 eV": 34, "1.5 eV": 26, "2 eV": 20, "3 eV": 13, "5 eV": 8.1}, "plasmonic_quality_−ε1/ε2_at_633_nm": 0.03, "colour_CIELAB": {"L*": 77, "a*": 0, "b*": 3, "C*": 3}, "sunlight_absorbed_by_an_opaque_piece_percent": 45, "daylight_through_a_10_nm_film_percent": 24, "width_of_hyperbolic_range_eV": 0.0, "absorption_of_a_small_sphere_in_water_um2_per_um3": {"400 to 700 nm": 15, "700 to 1350 nm": 4.6}, "mean_interband_ε2_from_800_to_2500_nm": 37}, "structure": {"cell": {"a": 4.145, "b": 7.951, "c": 6.012}, "sites": [["Rh", "2a", 0, 0.0619, 0], ["Rh", "2a", 0, 0.3191, 0.3826], ["Rh", "2b", 0.5, 0.1831, 0.6926], ["Pd", "2b", 0.5, 0.4419, 0.0842], ["Sb", "2a", 0, 0.3593, 0.8086], ["Sb", "2b", 0.5, 0.1333, 0.2699]], "relaxed_in": "r²SCAN", "starting_structure": "a guess, made by putting other elements into another crystal's structure, and relaxing or resizing it with learned potentials"}, "ground_state": {"method": "r²SCAN", "program": "dft", "energy_above_hull_meV_per_atom": 11, "magnetic_order": "none"}, "notes_on_the_results": {"notes": ["The free electrons' plasma energy is 2.70 eV (3.3 along a, 2.1 along b and 2.6 along c). The plasmon is given for light polarised along a, where the crystal conducts best. That polarisation's ε₁ first rises through zero at 0.54 eV, but with an ε₂ of 40 that is too damped to count as a plasmon. The lowest zero that is sharp, or has little loss, is the plasmon at 20.87 eV.", "For light polarised along a, the ε₂ of the transitions between bands is already over 1 at 0.3 eV, the lowest energy that is looked at, so no onset is given. A clear window, in which it stays under 1 just above the plasmon, is looked for only where the plasmon lies under 5 eV.", "At 633 nm, by axis, ε is 1.4 + 19i along a, −5.5 + 26i along b and 2.2 + 20i along c. Depending on the polarisation, it reflects 51% along a, 62% along b and 51% along c, a contrast of 10 points by the unrounded values.", "The absorption of a small sphere of it in water has no strong, clear peak between 0.5 and 5 eV, but rises to 49 μm² per μm³ by 5 eV. The sphere's plasmon needs ε₁ near −3.5 and a small ε₂.", "From 1.81 eV to 3.69 eV, ε₁ is negative for one polarisation and positive for another, and that is the widest of several such stretches. But to count as hyperbolic it has to be larger in size than ε₂ in both, and no such range is 0.05 eV wide. Within that stretch it comes nearest at 2.08 eV, where ε is 2.6 + 17i along a, −3.5 + 21i along b and 2.9 + 18i along c."]}, "run_times": {"this_property": ["r²SCAN single point with independent-particle optics (12 atoms, 320 k-points, 160-point k-mesh for the optics, 200 bands, k·p interpolation between the k-points): 4.0 min on 4 vCPUs (AMD EPYC)."]}}